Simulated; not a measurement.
{"formula": "Mg2TeSe", "space_group": "I-42d", "property": "Raman spectrum", "method": {"name": "harmonic modes at Γ, from force constants by displacements in r²SCAN+rVV10, and Born charges and Raman tensors by perturbation theory in r²SCAN, with Placzek's formula for a powder's areas at 532 nm and 300 K, off resonance", "program": "The DFT code, with our own scripts for the modes, their symmetries and their areas", "known_error": "In our tests on 40 insulators, half of 110 measured Raman lines were met within 1.4%, and nine in ten within 7%; the line of largest area was the one that is measured strongest in 8 of 10 crystals (whose spectra we took from memory), and no efficiency was set against a measured one."}, "notes": ["Strongest means of largest area. Widths aren't calculated, and a narrow line may stand taller.", "Only a few kinds of bond are examined in naming a mode's motion, so it may also stretch others.", "The values leave out spin–orbit coupling.", "The remaining notes are on the crystal's structure and ground state.", "The gap in r²SCAN+rVV10 is typically 20 to 30% too narrow, by our tests.", "With spin–orbit coupling a gap in r²SCAN+rVV10 is usually too narrow, so it needn't be nearer the real one than the gap without."], "caution": "Some of these results are doubtful; see the notes after them.", "structure": {"cell": {"a": 6.189, "c": 12.314}, "sites": [["Mg", "8d", 0.2773, 0.25, 0.125], ["Te", "4a", 0, 0, 0], ["Se", "4b", 0, 0, 0.5]], "relaxed_in": "r²SCAN+rVV10", "starting_structure": "a calculated one from the Alexandria database"}, "values": {"lines_allowed_by_symmetry": 13, "strongest_line_cm-1": 272, "strongest_line_percent_of_area": 59, "strongest_line_efficiency_1e-9_per_cm_per_sr": 96, "total_efficiency_1e-9_per_cm_per_sr": 160, "lines": [{"frequency_cm-1": 65, "symmetry": "E", "area_percent_of_strongest": 7, "kinetic_energy_and_motion": "Te 68%, Mg 19%"}, {"frequency_cm-1": 86, "symmetry": "B1", "area_percent_of_strongest": "<1", "kinetic_energy_and_motion": "Te 72%, Se 15%"}, {"frequency_cm-1": 89, "symmetry": "E", "area_percent_of_strongest": 8, "kinetic_energy_and_motion": "Se 55%, Mg 24%, Te 21%"}, {"frequency_cm-1": 90, "symmetry": "B2", "area_percent_of_strongest": "<1", "kinetic_energy_and_motion": "Se 46%, Te 37%, Mg 17%"}, {"frequency_cm-1": 140, "symmetry": "E", "area_percent_of_strongest": 3, "kinetic_energy_and_motion": "Se 62%, Te 36%"}, {"frequency_cm-1": 153, "symmetry": "B1", "area_percent_of_strongest": "<1", "kinetic_energy_and_motion": "Se 73%, Te 23%"}, {"frequency_cm-1": 235, "symmetry": "E", "area_percent_of_strongest": 13, "kinetic_energy_and_motion": "Mg 81%, Te 19%"}, {"frequency_cm-1": 245, "symmetry": "B2", "area_percent_of_strongest": 7, "kinetic_energy_and_motion": "Mg 87%"}, {"frequency_cm-1": 253, "symmetry": "E", "area_percent_of_strongest": 12, "kinetic_energy_and_motion": "Mg 79%; stretches Mg–Se"}, {"frequency_cm-1": 258, "symmetry": "B1", "area_percent_of_strongest": 11, "kinetic_energy_and_motion": "Mg 83%; stretches Mg–Se"}, {"frequency_cm-1": 269, "symmetry": "E", "area_percent_of_strongest": 5, "kinetic_energy_and_motion": "Mg 76%, Se 24%; stretches Mg–Se"}, {"frequency_cm-1": 272, "symmetry": "A1", "area_percent_of_strongest": 100, "kinetic_energy_and_motion": "Mg 100%"}, {"frequency_cm-1": 273, "symmetry": "B2", "area_percent_of_strongest": 3, "kinetic_energy_and_motion": "Mg 77%, Se 23%; stretches Mg–Se"}], "optical_modes_by_where_symmetry_allows_them": {"Raman": "A1 + 3B1", "Raman and infrared": "3B2 + 6E", "neither Raman nor infrared": "2A2"}, "mean_electronic_permittivity": 4.67}, "ground_state": {"method": "r²SCAN+rVV10", "program": "dft", "energy_above_hull_meV_per_atom": 22, "magnetic_order": "none"}, "notes_on_the_results": {"notes": ["In the vibration at 272 cm⁻¹, with the largest move of an atom taken as 0.1 Å, the first-order changes of length include +0.05 Å for Mg–Se (2.58 Å long) and −0.06 Å for Mg–Te (2.78 Å long).", "With a least direct gap of only 3.00 eV in r²SCAN+rVV10, the Raman strengths are rough, and in our test a gap of 1.2 eV gave ZnO the wrong strongest line. They grow fast as a gap narrows, so any error in the gap shows in them, and a laser of 2.33 eV that is near the real gap, or above it, gives other strengths, by resonance.", "Polar modes are given at their transverse frequencies, with only the Raman area that is scattered within about 15 cm⁻¹ of those. Their longitudinal and oblique waves scatter at other frequencies, up to 320 cm⁻¹, and are left out of the lines, the total and the shares.", "A separate calculation of its harmonic spectrum, by frozen waves, found no imaginary mode at its own wavevectors.", "The remaining notes are on the crystal's structure and ground state.", "An estimate puts this formula's other structure higher. It rests on a stored DFT result in the DFT code's r²SCAN, shifted by a fit to the scale of the DFT code's r²SCAN+rVV10. Only the shift depends on a structure that a learned potential relaxed."]}, "run_times": {"this_property": ["r²SCAN+rVV10 finite-difference Γ-point phonons with their ground state (8 atoms, 75 k-points): 41 s on 16 vCPUs (Intel Xeon).", "r²SCAN DFPT permittivity and Born charges with their ground state (8 atoms, 75 k-points, further k-points of its own for the field's response): 12 s on 16 vCPUs (AMD EPYC).", "r²SCAN DFPT Raman tensors and χ⁽²⁾ with their ground state (8 atoms, 4×4×4 k-mesh, 6×6×6 k-mesh for the density and further k-points of its own for the field's response): 82 s on 16 vCPUs (AMD EPYC).", "Together these used 36 vCPU-minutes."]}}